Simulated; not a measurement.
{"formula": "MgFe6Ge4", "space_group": "R-3m", "property": "relaxed structure and formation energy", "method": {"name": "r²SCAN", "program": "dft", "known_error": "On magnetic metals in our tests, it missed measured formation enthalpies by 0.08 eV per atom and volumes by 2% on average. Its competing phases and elements may have used any of our builds. Put on one zero, their energies agreed within 0.13 meV per atom in nine of ten, but about one magnetic run in fifty ended in another state."}, "notes": ["A learned potential took the relaxation's first steps, and DFT finished it. No distortion of lower symmetry was looked for, except any that an order of spins or orbitals brings, so the crystal may be unstable against one.", "The hull is built from a list of measured and predicted phases of these elements, in the same method. Most of those were relaxed by a learned potential and then loosely by DFT, which in a few left the potential's cell as it was.", "In our tests the cohesive energies of 22 transition metals missed by 0.4 eV per atom on average, and a compound carries its elements' errors in proportion.", "The states at the Fermi level are averaged over about 0.1 eV.", "A label such as Ge1 counts that element's sites, in the structure's order.", "The formation energy is relative to hcp Mg, ferromagnetic bcc Fe and diamond Ge.", "Our list of phases has no other structure of this formula, so none was compared.", "r²SCAN puts the magnetic metals Cr, Fe and Co too low in energy beside many of their compounds, so one that has been made can seem unstable, most of all where that element is among its competing phases. In our tests, the formation energies of CoSb, Co₂P, Zr₂Co, HfCo₂, FeGe, FeSi and Cr₃Si lay about 0.1 to 0.2 eV per atom above measured ones, but those of Pt's alloys with Cr or Fe (CrPt₃, FePt, FePt₃ and Fe₃Pt) lay about as far below.", "r²SCAN can give a metal moments that are too large, or that the real one lacks, and can choose the wrong order."], "structure": {"cell": {"a": 5.091, "c": 19.932}, "sites": [["Mg", "3a", 0, 0, 0], ["Fe", "18h", 0.1625, 0.8375, 0.4361], ["Ge", "6c", 0, 0, 0.1306], ["Ge", "6c", 0, 0, 0.333]], "relaxed_in": "r²SCAN", "before_relaxation": {"source": "a calculated one from the Open Quantum Materials Database", "space_group": "R-3m", "cell": {"a": 5.057, "c": 19.897}, "sites": [["Mg", "3a", 0, 0, 0], ["Fe", "18h", 0.1624, 0.8376, 0.4363], ["Ge", "6c", 0, 0, 0.1315], ["Ge", "6c", 0, 0, 0.3321]]}}, "values": {"formation_energy_eV_per_atom": -0.053, "energy_above_hull_meV_per_atom": 50, "cohesive_energy_eV_per_atom": 4.16, "band_gap_eV": 0.0, "states_at_fermi_level_per_eV_per_atom": 0.35, "unenhanced_sommerfeld_coefficient_mJ_per_K2_per_mol_of_atoms": 0.82, "density_g_per_cm3": 7.24, "volume_Å3_per_atom": 13.56, "magnetic_order": "antiferromagnetic", "kind_of_order_is_decided_in_this_method": true, "net_moment_μB_per_formula_unit": 0.0, "dimensions_of_bonding": 3, "is_polar": false, "nearest_neighbours_Å": {"Fe–Fe": 2.48, "Fe–Ge": 2.5, "Mg–Ge": 2.6}, "neighbours": {"Mg": "8 Ge (2 at 2.60 and 6 at 2.94 Å, the nearest two 180° apart)", "Fe": "6 Fe (2 at 2.48, 2 at 2.61 and 2 at 2.92 Å) and 5 Ge (2 at 2.50, 1 at 2.54 and 2 at 2.61 Å)", "Ge1": "9 Fe (3 at 2.50 and 6 at 2.61 Å) and 1 Mg at 2.60 Å", "Ge2": "6 Fe (3 at 2.50 and 3 at 2.54 Å), 3 Mg at 2.94 Å and 3 Ge at 2.94 Å"}, "shortest_distances_of_other_pairs_Å": {"Mg–Fe": 3.27}, "lowest_mixture_of_other_formulas": [{"formula": "Fe3Ge", "space_group": "Pm-3m", "share_of_atoms": 0.727, "formation_energy_eV_per_atom": -0.075, "structure_is_from": "the Materials Project"}, {"formula": "Mg2Ge", "space_group": "Fm-3m", "share_of_atoms": 0.136, "formation_energy_eV_per_atom": -0.351, "structure_is_from": "the Materials Project"}, {"formula": "Ge", "share_of_atoms": 0.136}], "energy_above_that_mixture_meV_per_atom": 50}, "run_times": {"relaxation_and_ground_state": ["The learned potential PET-OMat, first guess at the structure, which DFT may not use (11 atoms): 11 s on 4 vCPUs (Intel Xeon).", "r²SCAN single point, 6 runs (11 atoms): from 10 s (320 k-points, light settings) to 20 s (320 k-points, spin-polarised, light settings) on 4 vCPUs (AMD EPYC), summing to 93 s.", "r²SCAN single point, 14 runs (spin-polarised): from 9 s (22 atoms, 169 k-points, light settings) to 31 s (22 atoms, 392 k-points) on 16 vCPUs (AMD EPYC), summing to 4.1 min.", "r²SCAN relaxation, 4 runs (spin-polarised): from 14 s (11 atoms, 320 k-points, 6 steps) to 62 s (11 atoms, 320 k-points, 10 steps) on 16 vCPUs (AMD EPYC), summing to 2.1 min.", "r²SCAN single point with band energies (22 atoms, 392 k-points, bands at 88 k-points, spin-polarised): 46 s on 16 vCPUs (AMD EPYC).", "Together these used 2.0 vCPU-hours."]}}